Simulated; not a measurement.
{"formula": "K2Pb2O3", "space_group": "I2_13", "property": "effective masses", "method": {"name": "r²SCAN without spin–orbit coupling or phonons, as the bare bands' conductivity masses, averaged over each edge's carriers at 300 K", "program": "The DFT code and BoltzTraP2 26.3.1", "known_error": "Without spin–orbit coupling, masses in compounds of Tl, Pb, Bi, Po or At can be far off, and in our tests on two lead chalcogenides were about four times the measured ones or more."}, "notes": ["The distance to the next band is the least at one k-point, among the states within 0.1 eV of the edge.", "Spin–orbit coupling on its heavy atoms can change the masses markedly.", "Coordinates of k are in the reciprocal axes of the conventional cell.", "The remaining notes are on the crystal's structure and ground state.", "The gap in r²SCAN is typically 20 to 30% too narrow, by our tests.", "With spin–orbit coupling a gap in r²SCAN is usually too narrow, so it needn't be nearer the real one than the gap without."], "caution": "The crystal's structure or ground state is in some doubt; see the notes after the results.", "values": {"electron_mass_mₑ": 0.51, "electron_density_of_states_mass_mₑ": 2.1, "effective_density_of_conduction_states_at_300_K_per_cm3": 7.5e+19, "conduction_bottom_at": "near k = (0.56, 0, 0)", "distance_to_the_next_conduction_band_eV": 0.0, "hole_mass_mₑ": 0.34, "hole_density_of_states_mass_mₑ": 0.32, "effective_density_of_valence_states_at_300_K_per_cm3": 4.6e+18, "valence_top_at": "H", "distance_to_the_next_valence_band_eV": 1.43}, "structure": {"cell": {"a": 8.45}, "sites": [["K", "8a", 0.0239, 0.0239, 0.0239], ["Pb", "8a", 0.2567, 0.2567, 0.2567], ["O", "12b", 0.2858, 0, 0.25]], "relaxed_in": "r²SCAN", "starting_structure": "a measured one from the Crystallography Open Database"}, "ground_state": {"method": "r²SCAN", "program": "dft", "energy_above_hull_meV_per_atom": 0, "magnetic_order": "none"}, "notes_on_the_results": {"notes": ["The remaining notes are on the crystal's structure and ground state.", "Learned potentials relaxed some other structures of this formula and put them higher, and DFT didn't calculate them, so one may still be lower."]}, "run_times": {"this_property": ["r²SCAN single point with band energies, 2 runs (14 atoms, 32 k-points): 8 s (bands at 1 k-point) and 15 s (bands at 18 k-points) on 4 vCPUs (AMD EPYC).", "r²SCAN single point with band energies, 5 runs (14 atoms, 32 k-points): from 13 s (bands at 100 k-points) to 30 s (bands at 320 k-points) on 16 vCPUs (AMD EPYC), summing to 1.9 min.", "BoltzTraP2, band interpolation and Boltzmann transport (14 atoms, 4 bands, 591 irreducible k-points): 13 s on 4 vCPUs (AMD EPYC).", "Together these used 33 vCPU-minutes."]}}